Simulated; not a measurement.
{"formula": "Zr3Fe20B6", "space_group": "Fm-3m", "property": "magnetic ground state among collinear orders", "method": {"name": "r²SCAN", "program": "dft", "known_error": "On metals of V to Ni other than oxides and halides in our tests, it told rightly whether a magnet has a net moment or is an antiferromagnet in 82 of 96, made strong magnets' net moments 14% too large on average, and gave moments to 13 of 22 that have no magnetic order. Its competing phases and elements may have used any of our builds. Put on one zero, their energies agreed within 0.13 meV per atom in nine of ten, but about one magnetic run in fifty ended in another state."}, "notes": ["The moments are spins alone, and a site's is that within a sphere whose radius is about 0.4 of its atom's shortest bond.", "A label such as Zr1 counts that element's sites, in the structure's order.", "Moments that are too large can reverse the polarisation's sign, as they do in iron.", "r²SCAN puts the magnetic metals Cr, Fe and Co too low in energy beside many of their compounds, so one that has been made can seem unstable, most of all where that element is among its competing phases.", "In our tests r²SCAN made most magnetic metals' net moments too large, a few by over half. A weak moment can be several times too large, and even a large one may not be real."], "caution": "Some of these results are doubtful; see the notes after them.", "values": {"magnetic_order": "ferrimagnetic", "kind_of_order_is_decided_in_this_method": true, "net_moment_μB_per_formula_unit": 45.15, "magnetisation_T": 1.62, "site_moments_μB": {"Zr1": -0.39, "Zr2": -0.53, "Fe1": 2.38, "Fe2": 2.56, "B": -0.21}, "spin_polarisation_at_fermi_level_percent": -42, "list_of_orders": [{"order": "parallel spins on Fe1 and Fe2 with Zr2 opposed", "energy_meV_per_magnetic_atom": 0}, {"order": "spins opposed in none of the Fe2–Fe2 pairs at 2.29 Å, half of the Fe1–Fe1 pairs at 2.45 Å and 1/4 of the Fe1–Fe2 pairs at 2.70 Å", "energy_meV_per_magnetic_atom": 170}, {"order": "spins opposed in none of the Fe2–Fe2 pairs at 2.29 Å, none of the Fe1–Fe1 pairs at 2.45 Å and 1/3 of the Fe1–Fe2 pairs at 2.70 Å", "energy_meV_per_magnetic_atom": 185}, {"order": "spins opposed in all of the Fe2–Fe2 pairs at 2.29 Å, 1/3 of the Fe1–Fe1 pairs at 2.45 Å and half of the Fe1–Fe2 pairs at 2.70 Å", "energy_meV_per_magnetic_atom": 351}]}, "structure": {"cell": {"a": 10.902}, "sites": [["Zr", "4a", 0, 0, 0], ["Zr", "8c", 0.25, 0.25, 0.25], ["Fe", "32f", 0.3878, 0.3878, 0.3878], ["Fe", "48h", 0, 0.1758, 0.1758], ["B", "24e", 0.2669, 0, 0]], "relaxed_in": "r²SCAN", "starting_structure": "a calculated one from the Alexandria database"}, "ground_state": {"method": "r²SCAN", "program": "dft", "energy_above_hull_meV_per_atom": 137}, "notes_on_the_results": {"notes": ["By their coarse meshes of k-points, the list's energies can be several meV off.", "The polarisation is averaged over about 0.1 eV, and is negative since it favours the minority spin.", "This is the lowest state found from 16 collinear starts. The list's distances and energies, per Fe, are from rougher runs with fewer k-points, on the structure relaxed from parallel spins. With the two compared states relaxed and with the full k-points, the best other state whose large spins aren't parallel lies 157 meV per Fe higher. The list leaves out further states, from +279 up."]}}